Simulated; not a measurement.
{"formula": "Ir3Se8", "space_group": "R-3", "property": "Mössbauer parameters", "of": {"nucleus": "193Ir"}, "method": {"name": "r²SCAN", "program": "dft", "known_error": "These runs use's own PAW data, which differ from the ground state's."}, "notes": ["Spin–orbit coupling is left out, which can move the gradients at and beside Ir. In our tests it moved some heavy elements' by next to nothing, and Bi's in Bi₂Se₃ by over half.", "Where the asymmetry is near 1, the signs and Vzz's axis say little."], "structure": {"cell": {"a": 8.519, "c": 10.394}, "sites": [["Ir", "9d", 0.5, 0, 0.5], ["Se", "6c", 0, 0, 0.1264], ["Se", "18f", 0.0101, 0.2571, 0.3733]], "relaxed_in": "r²SCAN", "starting_structure": "a calculated one from the Materials Project"}, "values": {"sites": {"Ir": {"isomer_shift_mm_per_s": -0.88, "quadrupole_splitting_mm_per_s": 1.64, "Vzz_1e21_V_per_m2": 9.58, "asymmetry": 0.83, "Vzz_axis": "at right angles to c"}}}, "ground_state": {"method": "r²SCAN", "program": "dft", "energy_above_hull_meV_per_atom": 0, "magnetic_order": "none"}, "notes_on_the_results": {"notes": ["The parameters are for atoms at rest. Velocities are for the γ ray of 73 keV. The splitting has the sign of eQVzz, for the ground level's tabulated quadrupole moment Q of +751 mb (Stone, IAEA, INDC(NDS)-0833, 2021).", "By Löwdin's projections in the DFT code, Ir's d orbitals hold 7.94 electrons, and dxy + dx²−y² − (dxz + dyz)/2 − dz² is +0.07, with z along the axis of Vzz. These counts move charge from anions to cations, so they compare only between sites with like neighbours, and to about 0.03 electron. A positive imbalance makes Vzz more positive, but uneven p orbitals, which aren't counted, often outweigh it.", "The isomer shift is against Ir metal, from the density at the nucleus by a straight line that is fitted to the measured shifts of 7 sites. So few sites make the known error itself unsure, and five of them are complex ions, which we calculated in salts of our own choice."]}, "run_times": {"this_property": ["r²SCAN single point with electric field gradients (11 atoms, 864 k-points): 98 s on 4 vCPUs (Intel Xeon).", "r²SCAN single point with electric field gradients on a coarser k-mesh as a check (11 atoms, 432 k-points): 28 s on 4 vCPUs (Intel Xeon).", "r²SCAN single point (11 atoms, 432 k-points): 18 s on 16 vCPUs (Intel Xeon).", "Together these used 13 vCPU-minutes."]}}